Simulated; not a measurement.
{"title": "Diffusion of Os through CoSi₂, by Co vacancies", "series": ["Guests in CoSi₂, on the Co site", "Os in silicides, on a metal's site"], "method": "Plane-wave PAW DFT in our DFT code, in a neutral periodic cell of the ideal crystal, of fixed size, at 0 K, with no zero-point energy or spin–orbit coupling. The learned potential PET-OMat-S 1.0 proposed starting structures, and gives none of the values. r²SCAN relaxed them with quicker settings: a 2×2×2 k-mesh, a smearing of 0.2 eV, coarser grids, larger cores for a host's late metals, and plane waves that fade out around 390 eV. r²SCAN's energies are single points at those structures, on a 5×5×5 mesh (interpolated from a coarser one) with that cutoff at 570 eV and a search for lower electronic and magnetic states, and are extrapolated from a smearing of 0.1 eV to none. PBEsol, RPBE and optB86b-vdW gave single points on the coarse mesh, with spin only where r²SCAN has moments and with those structures stretched to each one's own lattice, and take r²SCAN's correction for the mesh.", "search": "The potential found 14 forms and tried 81 paths between them. r²SCAN then made 20 relaxations, screened the saddles that could matter by single points, and made 17 climbing-image elastic bands, from bent starts. No saddle's vibrations were calculated. The search allows one vacancy, within 6.8 Å of the guest, and at most one host atom on a wrong site, so it leaves out clusters of vacancies. This is diffusion through the perfect lattice, while in a real film grain boundaries are often much faster.", "definitions": "The migration barrier is the highest saddle of the lowest path found on which the guest can travel without end, over the defect's lowest form. The pair has to travel as a whole, so the vacancy must also get round the guest, or leave it and come back. A binding energy is positive where the two attract. The activation energies are the highest saddle over the lone guest on its site, with and without the cost of making the vacancy, and hold at low temperature while few guests are paired. But where a vacancy costs less than the binding energy, most guests on these sites are paired in equilibrium, so the one with equilibrium vacancies counts from the pair, and equals the migration barrier. Clusters aren't allowed for. A guest that prefers another sort of site has to pay that difference too. A removed host atom goes to a reservoir at either of two limits. Each is where the host meets that pure element (hexagonal close-packed Co; diamond-cubic Si) or, if that comes first, where the other element's vacancies cost nothing. Each method has its own limits, which are named as in r²SCAN. These are outer bounds, which ignore antisites, the host's other compounds and any that the guest would form. A relaxation volume is by how much the defect would swell a free crystal, and directions are on the conventional cell's three axes.", "known_errors": "Against measurements, the main method's activation energies with equilibrium vacancies, taken at a pure element's chemical potential or midway between the two and not at these records' narrower limits, were 51% off on average (2.25 eV, and at worst 101% too high, for Mo in MoSi₂) for 10 cases in TiC, ZrC, NbC, NiAl, MoSi₂, TiSi₂, CoSi₂ and TiN, and 9 were too high. That misses our mark for the values. The other functionals erred alike. The cell's size and the search's limits explain a part. The rest, which wasn't tested, is probably that real samples are off stoichiometry, and diffuse by clusters of defects or along boundaries. So diffusion in a real film may be many decades faster. The barrier wasn't checked apart from the other terms. In tests, a final mesh 1.6 times as dense moved 9 barriers by 0.01 eV on average (0.4% of their size, and 0.03 eV at most), and 21 vacancies' formation energies by 0.03 eV on average (1.4% of their size, and 0.13 eV at most). Cells of twice the size moved 14 barriers by 0.09 eV on average (3.0% of their size, and 0.39 eV at most), and 12 vacancies' formation energies by 0.07 eV on average (2.3% of their size, and 0.29 eV at most). VASP in our DFT code's place moved 7 barriers by 0.01 eV on average (0.3% of their size, and 0.02 eV at most), and 4 vacancies' formation energies by 0.01 eV on average (0.3% of their size, and 0.02 eV at most). The search can miss a lower path or form. Of 53 routes that a test searched again, twice as hard and with other potentials, 4 ended with a saddle or a resting form over 0.1 eV lower, and 2 with one that much higher, by up to 23% of the barrier. Binding energies are less sure in proportion. The denser mesh moved 7 of them by 0.03 eV on average (9% of their size, and 0.06 eV at most), and the larger cells moved 10 by 0.04 eV (10%, and 0.14 eV at most).", "doubts": ["Some of these results are doubtful; see the notes after them."], "host": {"name": "CoSi₂", "structure": "fluorite", "space_group": "Fm-3m (225)", "r²SCAN lattice constants, Å": [5.316, 5.316, 5.316], "r²SCAN bulk modulus, GPa": 197, "supercell": "192 sites, at least 15.04 Å from their images", "formation energy, eV per atom": {"r²SCAN": -0.41, "PBEsol": -0.58, "RPBE": -0.41, "optB86b-vdW": -0.45}, "r²SCAN mean Bader charges, e": {"Co": -1.16, "Si": 0.58}, "r²SCAN chemical potentials, in eV from the pure elements'": {"Co-rich": {"Co": 0.0, "Si": -0.62}, "Si-rich": {"Co": -1.23, "Si": 0.0}}}, "values": {"migration barrier, eV": {"r²SCAN": 2.29, "PBEsol": 2.22, "RPBE": 2.04, "optB86b-vdW": 2.1}, "vacancy's formation energy, eV": {"against pure Co": {"r²SCAN": 2.07, "PBEsol": 2.29, "RPBE": 2.05, "optB86b-vdW": 2.11}, "Co-rich": {"r²SCAN": 2.07, "PBEsol": 2.29, "RPBE": 2.05, "optB86b-vdW": 2.11}, "Si-rich": {"r²SCAN": 0.83, "PBEsol": 0.55, "RPBE": 0.81, "optB86b-vdW": 0.77}}, "activation energy with equilibrium vacancies, eV": {"Co-rich": {"r²SCAN": 4.15, "PBEsol": 4.36, "RPBE": 3.92, "optB86b-vdW": 4.07}, "Si-rich": {"r²SCAN": 2.92, "PBEsol": 2.62, "RPBE": 2.69, "optB86b-vdW": 2.72}}, "binding energy of the lowest pair, eV": {"r²SCAN": 0.21, "PBEsol": 0.15, "RPBE": 0.17, "optB86b-vdW": 0.14}, "activation energy at a fixed concentration of vacancies, eV": {"r²SCAN": 2.09, "PBEsol": 2.07, "RPBE": 1.87, "optB86b-vdW": 1.96}, "r²SCAN binding energy of a pair 6.51 Å apart, partly with the quicker settings, eV": -0.03, "the path's highest hop that moves the guest": {"in which": "the guest moves 1.73 Å and an atom of Si moves 1.67 Å", "its top over the lowest pair, eV": {"r²SCAN": 1.7, "PBEsol": 1.64, "RPBE": 1.55, "optB86b-vdW": 1.6}}, "directions": "That barrier is for travel in all three dimensions.", "agreement": "r²SCAN, PBEsol, RPBE and optB86b-vdW put the migration barrier from 2.04 to 2.29 eV, a spread of 11% of r²SCAN's value."}, "rates": {"about": "Each is log₁₀ of a rate in s⁻¹, as ν exp(−E/kT) with that functional's energy. ν is 5.4 THz, the frequency in a sine-shaped well of the limiting hop's r²SCAN height, length and mass. That leaves out the entropy and the number of equivalent hops, which can add two or more decades, and an error of 0.1 eV is 0.75 decades at 400 °C.", "one pair's passages over the highest saddle": {"100 °C": {"r²SCAN": -18.2, "PBEsol": -17.2, "RPBE": -14.9, "optB86b-vdW": -15.6}, "400 °C": {"r²SCAN": -4.4, "PBEsol": -3.9, "RPBE": -2.6, "optB86b-vdW": -3.0}, "800 °C": {"r²SCAN": 2.0, "PBEsol": 2.3, "RPBE": 3.1, "optB86b-vdW": 2.9}}}, "the lowest form, in r²SCAN": {"form": "The guest is on a site of Co, 0.49 Å from its centre. Empty or shared sites: Si (1.8 Å from the guest), Co (3.4 Å from the guest). An atom of Si (2.3 Å from the guest) lies off the sites, 2.34 Å from an atom of Co.", "guest's nearest atoms' distances, Å": {"Si": [2.34, 2.37, 2.37, 2.4, 2.52, 2.54, 2.54, 2.7]}, "guest's Bader charge, e": -1.97, "guest's Bader volume, Å³": 22.1, "guest's moment, μB": 0.0, "relaxation volume, Å³": 2.4, "atoms around the guest (x y z from it, Å)": "Si 0.79 1.56 1.56; Si 1.05 1.13 -1.80; Si 1.05 -1.80 1.13; Si -1.74 1.17 1.17; Si 1.05 -1.62 -1.62; Si -1.65 -1.59 1.10; Si -1.65 1.10 -1.59; Si -1.60 -1.54 -1.54; Co 2.18 -0.18 2.28; Co 2.18 2.28 -0.18"}, "the highest saddle, in r²SCAN": {"on a hop in which": "an atom of Co moves 2.51 Å", "that atom's nearest atoms' distances, Å": {"Si": [2.13, 2.16, 2.16, 2.19], "Co": [2.72, 2.73], "Os": [2.73]}, "guest's nearest atoms' distances, Å": {"Si": [2.37, 2.37, 2.38, 2.42, 2.45, 2.47, 2.51, 2.52], "Co": [2.73]}, "guest's Bader charge, e": -2.11, "guest's Bader volume, Å³": 21.7, "guest's moment, μB": 0.0, "relaxation volume, Å³": 10.8, "atoms around the guest (x y z from it, Å)": "Si -1.30 1.57 1.20; Si -1.36 -1.69 0.97; Si 1.51 1.37 1.23; Si 1.49 -1.48 1.19; Si -1.33 1.30 -1.59; Si 1.41 1.26 -1.58; Si 1.38 -1.41 -1.55; Si -1.32 -1.46 -1.58; Co -1.11 -0.18 2.49"}, "path": {"about": "Energies here are r²SCAN's with the quicker settings, over form A, which is the lowest with the final ones. These hops can be repeated without end, and each round advances the guest by 1.88 Å along [1 0 -1] on average.", "forms": {"A": {"energy, eV": 0.0, "form": "The guest is on a site of Co, 0.49 Å from its centre. Empty or shared sites: Si (1.8 Å from the guest), Co (3.4 Å from the guest). An atom of Si (2.3 Å from the guest) lies off the sites, 2.34 Å from an atom of Co."}, "B": {"energy, eV": 1.19, "form": "The guest is on a site of Co, 0.3 Å from its centre. Empty or shared sites: Co (3.5 Å from the guest), Co (3.5 Å from the guest). An atom of Co (2.6 Å from the guest) lies off the sites, 2.31 Å from an atom of Si."}, "C": {"energy, eV": 1.43, "form": "The guest is on a site of Si, 0.09 Å from its centre. Empty or shared site: Co (2.2 Å from the guest). An atom of Si (2.3 Å from the guest) stands on a site of Co."}}, "hops": [{"from": "A", "to": "B", "in which": "an atom of Co moves 2.51 Å", "top, eV": 2.27}, {"from": "B", "to": "A", "in which": "an atom of Co moves 2.51 Å", "top, eV": 2.27}, {"from": "A", "to": "C", "in which": "the guest moves 1.73 Å and an atom of Si moves 1.67 Å", "top, eV": 1.66}, {"from": "C", "to": "C", "in which": "an atom of Si moves 1.95 Å and an atom of Si moves 1.95 Å", "top, eV": 1.95}, {"from": "C", "to": "A", "in which": "the guest moves 1.73 Å and an atom of Si moves 1.67 Å", "top, eV": 1.66}, {"from": "A", "to": "A", "in which": "the guest moves 0.68 Å, an atom of Si moves 0.62 Å and an atom of Si moves 0.62 Å", "top, eV": 0.12}]}, "notes_on_the_results": {"doubts": ["A host atom's hop limits the path, and atoms can take wrong sites well under its top. Cycles with two host atoms on wrong sites weren't tried, so the barrier is an upper bound.", "The host's atoms are arranged otherwise in the lowest pair than round the lone vacancy. The other methods take r²SCAN's choice for each, which may itself make their binding energies differ."]}, "run_times": ["r²SCAN relaxation of the perfect supercell, in our DFT code (192 atoms): 121 s on 16 vCPUs (AMD EPYC).", "r²SCAN single points at the full cutoff, on the fine mesh with a search for lower electronic states, and on the coarse mesh, in our DFT code, 2 runs (191 to 192 atoms): 1,395 to 1,578 s each on 32 vCPUs (AMD EPYC).", "single points in PBEsol, RPBE, optB86b-vdW, in our DFT code, 2 runs (191 to 192 atoms): 450 to 746 s each on 8 vCPUs (AMD EPYC).", "relaxations of a reference crystal or molecule in each functional, in our DFT code, 8 runs (2 to 8 atoms): 11 to 39 s each on 8 vCPUs (AMD EPYC).", "a search for forms and paths with the learned potential PET-OMat-S 1.0, which only proposes structures (191 atoms): 1,123 s on 8 vCPUs (Intel Xeon).", "a stretch of the search for the lowest path, which is many r²SCAN relaxations and elastic bands, in our DFT code (191 atoms): 504 s on one H100.", "r²SCAN single points at the full cutoff, on the fine mesh with a search for lower electronic states, and on the coarse mesh, in our DFT code, 5 runs (191 to 192 atoms): 68 to 85 s each on one H100.", "single points in PBEsol, RPBE, optB86b-vdW, in our DFT code, 2 runs (191 to 192 atoms): 19 to 34 s each on one H100.", "a search for single sites' forms with the learned potential PET-OMat-S 1.0, which only proposes structures, 2 runs (191 to 192 atoms): 114 to 901 s each on 4 vCPUs (AMD EPYC).", "r²SCAN relaxations of one site, in our DFT code, 2 runs (191 to 192 atoms): 93 to 429 s each on 8 vCPUs (AMD EPYC, Intel Xeon 6975P-C)."]}